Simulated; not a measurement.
{"material": "amorphous Si₇₀Al₁₆Zr₁₄ oxynitride with 38% N", "nominal_atomic_percent": {"Al": 6.12, "N": 23.46, "O": 38.28, "Si": 26.78, "Zr": 5.36}, "how_its_cells_were_made": "The learned potential PET-MAD-S 1.6 cooled 6 melts of about 102 atoms (starting temperature 4000 to 4100 K) at 87 to 91 K/ps, with its pressure corrected to DFT's, to 45% of their starting temperature, and then to 300 K in a few ps. VASP, in r²SCAN+rVV10 without spin, then relaxed each glass's atoms and volume at 0 K. Springs kept the hot anions from pairing. So fast a quench leaves more disorder than a real glass has, and the composition may really crystallise or unmix.", "cell": "Number 2 of 6. One cell's values scatter about the glass's.", "atoms_in_the_cell": {"Al": 6, "N": 24, "O": 39, "Si": 28, "Zr": 5}, "structure": {"method": "A learned potential's quench, last relaxed in r²SCAN+rVV10 by our DFT code.", "cubic_cell_side_angstrom": 10.807, "positions_angstrom": {"Al": [[2.31, 7.45, 8.92], [4.16, 5.08, 9.96], [8.92, 5.13, 4.17], [8.83, 0.4, 8.48], [0.33, 7.83, 7.05], [0.11, 5.37, 2.25]], "N": [[4.37, 9.14, 5.85], [0.05, 4.03, 8.17], [2.75, 0.14, 0.62], [6.4, 0.61, 2.79], [4.7, 10.77, 9.44], [4.67, 6.73, 7.0], [6.38, 8.43, 3.56], [0.5, 7.18, 8.99], [1.35, 2.78, 4.77], [1.12, 8.18, 3.14], [2.5, 0.42, 5.81], [10.1, 1.38, 9.42], [1.18, 0.92, 3.12], [7.73, 10.4, 9.83], [9.32, 5.95, 9.61], [4.95, 4.32, 8.4], [5.09, 5.15, 2.3], [3.09, 2.8, 2.19], [10.41, 8.49, 5.52], [5.58, 0.59, 5.25], [7.23, 4.74, 0.36], [9.02, 1.9, 7.22], [8.08, 10.22, 5.1], [3.75, 10.69, 3.44]], "O": [[0.13, 6.47, 0.91], [6.84, 3.39, 6.49], [2.41, 5.71, 2.68], [3.76, 2.34, 10.31], [7.95, 2.03, 4.63], [3.66, 1.86, 7.75], [7.78, 3.98, 8.71], [3.01, 7.03, 4.79], [3.05, 4.67, 0.4], [2.19, 7.91, 7.14], [7.19, 5.36, 4.23], [7.22, 7.5, 6.58], [10.62, 5.99, 4.05], [10.71, 6.1, 6.82], [1.04, 2.15, 0.41], [2.14, 10.78, 8.67], [3.02, 5.86, 8.83], [5.97, 8.73, 8.48], [7.18, 6.94, 1.58], [7.02, 3.36, 2.54], [5.66, 9.15, 0.36], [5.12, 3.49, 4.33], [9.53, 9.9, 7.47], [3.56, 8.27, 2.39], [5.07, 6.33, 10.74], [6.82, 6.34, 8.91], [9.67, 8.6, 10.7], [1.02, 2.0, 7.31], [2.92, 8.64, 9.97], [6.12, 2.04, 8.76], [9.86, 0.2, 0.89], [9.1, 7.71, 3.28], [9.19, 2.75, 0.83], [0.63, 3.76, 2.37], [7.97, 9.41, 1.66], [2.73, 4.76, 6.51], [9.36, 4.01, 5.47], [10.6, 0.4, 5.37], [9.14, 4.82, 2.41]], "Si": [[4.02, 10.63, 5.17], [1.17, 1.05, 4.86], [8.17, 3.83, 1.47], [10.5, 5.64, 8.42], [7.71, 8.09, 2.57], [2.33, 1.0, 7.42], [6.39, 3.47, 8.03], [8.31, 2.8, 6.01], [2.64, 1.89, 0.62], [6.09, 5.87, 1.06], [9.61, 10.0, 5.84], [6.17, 7.27, 7.8], [10.38, 2.4, 8.14], [4.6, 1.6, 9.06], [8.76, 9.9, 0.33], [3.9, 5.28, 7.49], [7.12, 0.65, 4.4], [6.12, 4.42, 3.5], [3.56, 7.74, 6.14], [10.27, 1.65, 0.23], [3.13, 10.22, 9.9], [2.58, 7.29, 3.23], [10.28, 7.14, 10.42], [7.79, 5.27, 9.65], [10.56, 7.71, 4.03], [1.5, 2.63, 3.07], [6.1, 9.78, 9.75], [3.46, 4.62, 1.93]], "Zr": [[2.06, 10.04, 2.37], [0.86, 4.17, 6.19], [5.33, 9.59, 2.27], [6.47, 8.97, 5.5], [4.87, 1.75, 3.36]]}}, "density": {"method": "The volume that VASP's r²SCAN+rVV10 gave after the learned potential's quench.", "known_error": "It was 4% from the measured density (root mean square) in 45 oxide glasses and dense films.", "g_per_cm3": 3.11}, "thermal_conductivity": {"method": "Calculated by the harmonic theory of Allen and Feldman, in r²SCAN+rVV10 without spin, by our plane-wave PAW DFT code. That relaxed the cell's atoms again at its volume, to 0.003 eV/Å, and found its force constants by perturbation theory, at 500 eV and Γ. They were interpolated to 4×4×4 wavevectors, with the long-ranged forces of the Born charges. A mode's diffusivity sums its couplings to the others by the heat flux, and we gave that sum's delta function a Gaussian's standard deviation of 1.5 meV, which is four spacings of the lower half of the modes. The modes have Bose–Einstein statistics, and the structure is frozen at every temperature. Anharmonicity, the long free paths of sound waves, any electrons' heat and a film's interfaces are left out.", "known_error": "It usually reads low, and it failed its check on films. For about 55 bulk oxide glasses at room temperature, it gave a median 0.8 of the measured value, and 0.65 to 1.1 for eight in ten. About a quarter of those were measured as diffusivities, which we multiplied by our own heat capacities. For 19 oxide and nitride films the median was 0.8 too, but that range was 0.5 to 1.6, and it predicted the changes between one laboratory's films no better than assuming none. In–Zn and In–Ga–Zn oxides read 0.45 to 0.75, and no oxide of Hf or Zr could be checked. Other temperatures are nearly unchecked, and the cold values can be much lower still, as Si₃N₄'s was at 100 K.", "at_300_k_w_per_m_k": 0.985, "along_x_y_and_z_at_300_k_w_per_m_k": [0.997, 0.993, 0.965], "by_temperature_w_per_m_k": {"100 K": 0.421, "150 K": 0.627, "200 K": 0.781, "250 K": 0.897, "300 K": 0.985, "400 K": 1.11, "500 K": 1.18, "600 K": 1.23}}, "dielectric_response": {"method": "Perturbation theory in r²SCAN+rVV10 by our DFT code, on a shifted 2×2×2 mesh, with the ions' part from the harmonic modes at Γ. One soft mode can dominate that part in a cell.", "known_error": "These weren't themselves checked against measurements. In 356 oxide cells both constants were a median 2% above those of a method in VASP, whose static constant erred by about 25% against measured oxides. That one was 1.6 to 1.8 times too high for five of nine films with much La or Zr, and only 0.4 to 0.6 of the four highest measured constants, those of Nb₂O₅, SrTa₂O₆, LaLuO₃ and a bismuth borate.", "electronic_dielectric_constant": 3.29, "static_dielectric_constant": 7.88, "mean_born_charges_e": {"Al": 2.9, "N": -2.27, "O": -1.94, "Si": 3.3, "Zr": 4.04}}, "run_times": ["r²SCAN+rVV10 relaxation, perturbation theory with a field and Allen–Feldman sums in our DFT code (102 atoms): 511 s on 16 vCPUs (AMD EPYC)."]}